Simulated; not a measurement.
{"formula": "CaLa3P4", "space_group": "Pm-3m", "property": "optical response and colour of a metal", "method": {"name": "r²SCAN+rVV10", "program": "dft", "known_error": "In our tests on 21 metals, its reflectance near 633 nm missed the measured one by 4 percentage points in the median, but by 19 to 28 in copper, TiN and AuAl₂, and in an earlier test by 38 in VN."}, "notes": ["The spectrum is that of independent particles, without local fields or spin–orbit coupling. The free electrons' damping isn't calculated, but taken as 0.1 eV. The transitions between bands are smeared by 0.1 eV, and their lifetimes, which would smooth peaks and dips, are left out.", "A reflectance is a flat surface's at normal incidence, and the colour is that of its mirror reflection in daylight. They and ε are means over polarisations. The film is free-standing and has that mean ε, and the sunlight is AM1.5G. The sphere is far smaller than the wavelength, and a value for a range is a mean over photon energy. The dip is the lowest clear local minimum from 390 to 750 nm, and its place is only rough.", "r²SCAN+rVV10 misplaces the f levels of La, so the transitions from or to them are unreliable.", "The lowest plasmon is taken as the first energy at which ε₁ rises through zero with an ε₂ under 2, or under 5 if that zero is sharp. The strongest peak of energy loss can lie far higher. Over 8 eV ε₁ often grazes zero, so the plasmon can be many eV wide, and another zero could have counted. Its energy hasn't been tested against measurement."], "values": {"unscreened_plasma_energy_of_free_electrons_eV": 2.89, "lowest_plasmon_eV": 10.54, "interband_onset_eV": null, "reflectance_percent": {"450 nm": 26, "550 nm": 25, "633 nm": 24, "650 nm": 24}, "permittivity_at_633_nm": {"ε1": 4.4, "ε2": 5.0}, "dip_in_reflectance": {"wavelength_nm": 620, "reflectance_percent": 24}, "interband_ε2": {"0.5 eV": 13, "0.75 eV": 5.2, "1 eV": 5.4, "1.25 eV": 7.5, "1.5 eV": 6.3, "2 eV": 4.8, "3 eV": 5.2, "5 eV": 7.1}, "colour_CIELAB": {"L*": 57, "a*": 0, "b*": -2, "C*": 2}, "sunlight_absorbed_by_an_opaque_piece_percent": 68, "daylight_through_a_10_nm_film_percent": 59, "absorption_of_a_small_sphere_in_water_um2_per_um3": {"400 to 700 nm": 13, "700 to 1350 nm": 12}, "mean_interband_ε2_from_800_to_2500_nm": 6.7}, "structure": {"cell": {"a": 6.004}, "sites": [["Ca", "1a", 0, 0, 0], ["La", "3c", 0, 0.5, 0.5], ["P", "1b", 0.5, 0.5, 0.5], ["P", "3d", 0.5, 0, 0]], "relaxed_in": "r²SCAN+rVV10", "starting_structure": "a calculated one from the Alexandria database"}, "ground_state": {"method": "r²SCAN+rVV10", "program": "dft", "energy_above_hull_meV_per_atom": 109, "magnetic_order": "none"}, "notes_on_the_results": {"notes": ["The mean ε₁ first rises through zero at 0.97 eV, but with an ε₂ of 6.1 that is too damped to count as a plasmon. The lowest zero that is sharp, or has little loss, is the plasmon at 10.54 eV.", "Up to 8 eV, the mean ε₂ of the transitions between bands has local peaks of 7.5 at 1.3 eV, 9.7 at 3.9 eV and 7.6 at 6.5 eV. It is already over 1 at 0.3 eV, the lowest energy that is looked at, so no onset is given. A clear window, in which it stays under 1 just above the plasmon, is looked for only where the plasmon lies under 5 eV.", "Between 0.5 and 5 eV, a small sphere of it in water absorbs with its most prominent peak at 0.88 eV, where its cross-section for each volume is 15 μm² per μm³ and ε is −2.7 + 6.0i. By 5 eV that cross-section has risen further, to 45. The sphere's plasmon needs ε₁ near −3.5 and a small ε₂."]}, "run_times": {"this_property": ["r²SCAN+rVV10 single point with independent-particle optics (8 atoms, 7×7×7 k-mesh, 133 bands, k·p interpolation between the k-points): 42 s on 4 vCPUs (AMD EPYC)."]}}